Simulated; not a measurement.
{"formula": "Cr2VS4", "space_group": "C2/m", "property": "band gap and magnetic moments under pressure", "method": {"name": "r²SCAN, from cells of slightly less and more volume with the shape and atoms relaxed, at 0 K", "program": "dft", "known_error": "In our tests of r²SCAN on nine mostly stiff crystals without moments, the gap's dE/d ln V was on average 1.0 eV from the measured one and its dE/dP 7 meV per GPa, though a soft crystal's error per GPa can be many times that, and those tests say nothing of a magnet's slopes."}, "notes": ["The remaining notes are on the crystal's structure and ground state.", "r²SCAN can choose the wrong magnetic order, or give one to a crystal that really has none."], "caution": "The crystal's structure or ground state is in some doubt; see the notes after the results.", "structure": {"cell": {"a": 12.825, "b": 3.415, "c": 6.045, "beta": 117.54}, "sites": [["Cr", "4i", 0.2569, 0, 0.2724], ["V", "2a", 0, 0, 0], ["S", "4i", 0.128, 0, 0.4556], ["S", "4i", 0.3661, 0, 0.0309]], "relaxed_in": "r²SCAN", "starting_structure": "a calculated one from the Alexandria database"}, "values": {"gap_slope_with_pressure_meV_per_GPa": -16.9, "gap_slope_with_log_volume_eV": 1.35, "least_direct_gap_slope_with_log_volume_eV": 1.25, "log_moment_slope_with_log_volume": 0.48, "hydrostatic_bulk_modulus_GPa": 79.9}, "ground_state": {"method": "r²SCAN", "program": "dft", "energy_above_hull_meV_per_atom": 0, "band_gap_eV": 0.69, "magnetic_order": "antiferromagnetic"}, "notes_on_the_results": {"notes": ["With 2% less and more volume (steps of 0.02 in ln V), and the shape and atoms relaxed, in the same magnetic order, the pressure changes by +1.67 and −1.53 GPa, which is a bulk modulus of 79.9 GPa. Each 1% of volume changes a by 0.40%, b by 0.32% and c by 0.30%, and the angles too.", "The r²SCAN gap changes by −27 meV when squeezed and by +27 meV when stretched, so dE/d ln V is 1.35 eV and dE/dP is −16.9 meV per GPa.", "The least direct gap changes by −25 meV when squeezed and by +25 meV when stretched, so its dE/d ln V is 1.25 eV and its dE/dP is −15.7 meV per GPa.", "The integral of the spin density's size, which is 1.27 μB per atom, changes by −0.97% when squeezed and by +0.93% when stretched, so d ln m/d ln V is 0.48.", "The remaining notes are on the crystal's structure and ground state.", "Learned potentials relaxed some other structures of this formula and put them higher, and DFT didn't calculate them, so one may still be lower.", "In its magnetic order, a distortion strains the crystal by up to 0.3% and shifts atoms by up to 0.04 Å, which is averaged out in the structure that is given.", "Without a U, the gap in r²SCAN of a compound with moments on an open d shell can be several times too narrow."]}, "run_times": {"this_property": ["r²SCAN relaxation in a fixed cell, 9 runs (14 atoms, 180 k-points, spin-polarised): from 21 s (2 steps) to 61 s (5 steps) on 16 vCPUs (AMD EPYC), summing to 5.9 min.", "r²SCAN single point with band energies, 3 runs (14 atoms, 180 k-points, bands at 98 k-points, spin-polarised): 26 to 31 s each on 16 vCPUs (AMD EPYC), summing to 87 s.", "Together these used 2.0 vCPU-hours."]}}